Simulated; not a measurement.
{"formula": "Na2Pu2O7", "space_group": "P2_1/m", "property": "magnetic ground state among collinear orders", "method": {"name": "r²SCAN+U (U = 1 eV on Pu)", "program": "dft", "known_error": "Our tests don't give its error for the magnetic order of a compound of Np or Pu, and it can choose the wrong order, or give one to a crystal that really has none."}, "notes": ["The moments are spins alone, and a site's is that within a sphere whose radius is about 0.4 of its atom's shortest bond.", "A label such as Pu1 counts that element's sites, in the structure's order.", "The values with spin–orbit coupling rest on a further run, with no atom moved and the spins started along c. All the others leave it out. A small change in an actinide's spin doesn't show that the coupling matters little.", "The moments on plutonium are the spins alone, without the orbital moment, which opposes the spin and is usually as large or larger. The real moments on plutonium, and their order, may be quite different, or they may vanish.", "With spin–orbit coupling a gap in r²SCAN+U is usually too narrow, so it needn't be nearer the real one than the gap without."], "caution": "Some of these results are doubtful; see the notes after them.", "values": {"magnetic_order": "antiferromagnetic", "kind_of_order_is_decided_in_this_method": true, "net_moment_μB_per_formula_unit": 0.0, "site_moments_μB": {"Pu1": [1.1, -1.1], "Pu2": [2.45, -2.45], "O1": [0.15, -0.15], "O2": [0.09, -0.09], "O3": [0.13, -0.13], "O4": [0.06, -0.06], "O5": [0.08, -0.08]}, "with_spin_orbit": {"sizes_of_spin_moments_μB": {"Pu": {"from": 1.01, "to": 2.29}}}, "without_it_on_the_same_k_points": {"sizes_of_spin_moments_μB": {"Pu": {"from": 1.1, "to": 2.45}}}, "list_of_orders": [{"order": "the ground state's order (spins opposed in none of the Pu1–Pu2 pairs at 3.67 Å, none of the Pu1–Pu1 pairs at 4.04 Å, all of the Pu2–Pu2 pairs at 4.07 Å, all of the Pu1–Pu2 pairs at 4.11 Å, all at 6.20 Å and all of the Pu1–Pu1 pairs at 6.23 Å)", "energy_meV_per_magnetic_atom": -3.2}, {"order": "spins opposed in none of the Pu1–Pu2 pairs at 3.67 Å, none of the Pu1–Pu1 pairs at 4.04 Å, all of the Pu2–Pu2 pairs at 4.07 Å, all of the Pu1–Pu2 pairs at 4.11 Å, none at 6.20 Å and none of the Pu1–Pu1 pairs at 6.23 Å", "energy_meV_per_magnetic_atom": -2.7}, {"order": "spins opposed in none of the Pu1–Pu2 pairs at 3.67 Å, none of the Pu1–Pu1 pairs at 4.04 Å, none of the Pu2–Pu2 pairs at 4.07 Å, none of the Pu1–Pu2 pairs at 4.11 Å, all at 6.20 Å and all of the Pu1–Pu1 pairs at 6.23 Å", "energy_meV_per_magnetic_atom": -0.5}, {"order": "parallel spins", "energy_meV_per_magnetic_atom": 0}, {"order": "spins opposed in half of the Pu1–Pu2 pairs at 3.67 Å, all of the Pu1–Pu1 pairs at 4.04 Å, all of the Pu2–Pu2 pairs at 4.07 Å, half of the Pu1–Pu2 pairs at 4.11 Å, half at 6.20 Å and all of the Pu1–Pu1 pairs at 6.23 Å", "energy_meV_per_magnetic_atom": 4.0}]}, "structure": {"cell": {"a": 6.235, "b": 8.075, "c": 6.648, "beta": 111.2}, "sites": [["Na", "2a", 0, 0, 0], ["Na", "2e", 0.0142, 0.25, 0.4768], ["Pu", "2d", 0.5, 0, 0.5], ["Pu", "2e", 0.4982, 0.25, 0.9603], ["O", "2e", 0.1856, 0.25, 0.8552], ["O", "2e", 0.4468, 0.25, 0.577], ["O", "2e", 0.816, 0.25, 0.0812], ["O", "4f", 0.189, 0.53, 0.4124], ["O", "4f", 0.4643, 0.0337, 0.1872]], "relaxed_in": "r²SCAN+U (U = 1 eV on Pu)", "starting_structure": "a guess, made by putting other elements into another crystal's structure, and relaxing or resizing it with learned potentials"}, "ground_state": {"method": "r²SCAN+U", "program": "dft", "energy_above_hull_meV_per_atom": 0}, "notes_on_the_results": {"notes": ["By their coarse meshes of k-points, the list's energies can be several meV off.", "Spins are parallel out to 4.04 Å, and opposed in all of the Pu2–Pu2 pairs at 4.07 Å and in all of the Pu1–Pu2 pairs at 4.11 Å. The pairs that O bridges at over 140° are Pu–O–Pu at 4.04 Å (142°), all parallel.", "This is the lowest state found from 16 collinear starts. The list's distances and energies, per Pu, are from rougher runs with fewer k-points, on the structure relaxed from parallel spins. With the full k-points, and relaxed only where that promised a gain, this state lies 3.2 meV per Pu below parallel spins. Relaxing this order promised next to no gain, so its structure is the one to which the parallel start relaxed. The list leaves out further states, from +4.1 up.", "The electrons with a U may settle in several states, and this is the lowest that a search found in this cell.", "The ground state's band edges weren't searched for again with spin–orbit coupling, so its gap with that may be too wide."]}}